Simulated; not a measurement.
{"formula": "CaAlO(BO3)", "space_group": "Ccc2", "property": "orbital make-up of the electronic states", "method": {"name": "r²SCAN, with Löwdin's projections of the states", "program": "our DFT code", "known_error": "In our tests on 61 crystals, our DFT code and VASP agreed within 0.05 eV on a centre and 1 point on a share nine times in ten, but another choice of orbitals often changes a share by 10 to 60% of itself, and typically moves a centre by 0.1 eV, or by 0.3 for an early metal's d and 0.7 for a metal's p."}, "notes": ["Our DFT code projects the states on free atoms' orbitals, made orthogonal by Löwdin's method, and our own script averages over energy, so counts and shares are approximate.", "A shell's centre is the mean energy of the middle 80% of its filled states, over all its element's atoms, and its marks are the means around their 10% and 90% points. Its count includes its share of the bonds, so a formally empty shell has one too.", "What a shell has below the lowest energy that is counted, as in the 2s bands of N, O and F, is left out, so its count can be short.", "Energies are from the valence-band top, and states are counted down to −12 eV. A shell may have gaps between its marks, so its centre is a mean and needn't be a level. Weight in a distant band can pull a mark far out, and the centre too.", "The shares of the highest filled and the lowest empty state are means over any states that are degenerate with them. Those within 0.3 eV can differ, since a flatter band nearby can outweigh that state.", "The empty d shell of Ca is projected on for the shares, and not for the counts.", "The d shell of Ca is wide enough to take in part of the neighbours' states, so its weight in the filled states can be too high.", "The remaining notes are on the crystal's structure and ground state.", "The gap in r²SCAN is typically 20 to 30% too narrow, by our tests."], "caution": "Some of these results are doubtful; see the notes after them.", "values": {"filled_shells": {"Al 3p": {"electrons_per_atom": 0.7, "centre_eV": -3.11, "lower_mark_eV": -5.5, "upper_mark_eV": -1.0}, "B 2p": {"electrons_per_atom": 1.0, "centre_eV": -3.76, "lower_mark_eV": -5.3, "upper_mark_eV": -2.6}, "O 2p": {"electrons_per_atom": 5.1, "centre_eV": -2.03, "lower_mark_eV": -5.1, "upper_mark_eV": -0.3}}, "shares_within_0.3_eV_of_the_valence_band_top_percent": {"O 2p": 95, "Ca 3d": 3, "Al 3p": 1, "the rest": 2}, "shares_within_0.3_eV_of_the_conduction_band_bottom_percent": {"Ca 3d": 6, "O 2p": 2, "B 2p": 2, "Al 3p": 2, "the rest": 88}, "shares_of_the_highest_filled_state_percent": {"O 2p": 95, "Ca 3d": 3, "the rest": 1}, "shares_of_the_lowest_empty_state_percent": {"Ca 3d": 5, "B 2p": 2, "O 2p": 1, "the rest": 92}}, "structure": {"cell": {"a": 8.264, "b": 15.223, "c": 5.75}, "sites": [["Ca", "8d", 0.1425, 0.0931, 0], ["Al", "8d", 0.0136, 0.2942, 0.2713], ["B", "8d", 0.2368, 0.3901, 0.5343], ["O", "8d", 0.0317, 0.2334, 0.018], ["O", "8d", 0.1308, 0.058, 0.5635], ["O", "8d", 0.1508, 0.3674, 0.7316], ["O", "8d", 0.1882, 0.3613, 0.3169]], "relaxed_in": "r²SCAN", "starting_structure": "a measured one from the Crystallography Open Database"}, "ground_state": {"method": "r²SCAN", "program": "our DFT code", "energy_above_hull_meV_per_atom": 10, "magnetic_order": "none"}, "notes_on_the_results": {"notes": ["The rest of the states lies in shells that aren't named, such as most elements' outer s, or in no orbital, as between the atoms. At the conduction-band bottom it is so large that the named shells are a poor description. Most metals' empty p shells aren't projected on, so their neighbours' counts and shares take in part of that weight."]}, "run_times": {"this_property": ["Our DFT code, r²SCAN single point with density of states, 2 runs (28 atoms, 80 k-points, 640-point k-mesh for the density of states): 54 to 67 s each on 16 vCPUs (AMD EPYC).", "Of these, the runs added for the analysis of the shells used 14 vCPU-minutes.", "Of these, the runs added for the analysis of the band edges used 18 vCPU-minutes."]}}